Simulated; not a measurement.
{"series": "Guests making the same hops into vacancies of amorphous Ni₅₀Ta₅₀, in which only the guest changes", "guest": "Bi", "host": "amorphous Ni₅₀Ta₅₀", "what": "One Bi atom on a site of Ni or Ta, hopping into a vacancy of that site's element beside it. A real glass needn't diffuse by vacancies, which can close up, above all when it's warm.", "method": "Plane-wave PAW DFT in our DFT code, in neutral cells at the host's own lattice, with a Gaussian smearing of 0.1 eV and no vibrational terms. r²SCAN relaxed the atoms to about 0.025 eV/Å, and ran climbing-image elastic bands to 0.06, at the one k-point (¼, ¼, ¼) and without the program's default test that a top has only one unstable direction. Its energies are single points with a search for lower electronic states, on a shifted 2×2×2 mesh, with a smooth cutoff centred on 510 eV, and are extrapolated to no smearing. PBEsol and RPBE have the same structures, scaled to the host's volume in that functional, with no relaxation or search of their own, so a very low barrier can come out negative. They start from r²SCAN's state, or for a foreign guest from V to Ni afresh, with a moment on it.", "search": "The learned potential PET-MAD-S 1.6 tried 96 random vacancies, each with up to three of its nearest like atoms. 76 stayed open at both ends of a hop with a barrier, and each took its easiest such hop. r²SCAN ran 12 of them for the host's own atom, and these are among those that it confirmed. So they aren't a fair sample of all its sites, and probably favour that atom over a guest. A guest starts from that atom's band. The potential also relaxed three bowed paths for it, and r²SCAN ran the lowest that went another way, if that was about as low. Other neighbours' hops, and the vacancy's way back round the guest, weren't tried.", "definitions": "The substitution energy is that of exchanging a host atom for the guest, with both elements as reservoirs. It and the binding count from any lower state to which the host relaxed once its atom was put back (host_settled_by_eV). A vacancy's formation energy is against its own element too. The binding is positive where the guest makes the vacancy cheaper to form. The barrier is the path's top over its start. The activation over the host's own atom is the guest's barrier, less that atom's on the same hop and less the binding. An element's reference is its crystal, relaxed in each functional: rhombohedral Bi; face-centred cubic Ni (μB an atom: 0.7 in r²SCAN, 0.6 in PBEsol, 0.7 in RPBE); body-centred cubic Ta. A rate is (kT/h) exp(−barrier/kT), with that prefactor assumed, for a guest that is already at the start. It ignores the hop back, and so is no rate of diffusion. Neighbours lie within 0.45 Å of the sum of the two covalent radii. Charges and volumes are Bader's, and are null where the program warned of unstable basins at or beside the guest, and for Be, whose charges proved erratic. Moments are Hirshfeld's, and in a host that is otherwise no magnet a small one on the cell alone may be an artefact. atoms_near lists those within 3.6 Å of the guest, by their x, y and z from it in Å. band is at the one k-point, and gives each image's distance of the guest from its start in Å, and its energy in eV. Of the other bands, an unfinished one was usually stopped as too high, so its top is no saddle, and one to no well ends under 0.05 eV below its top. band's_warnings are the program's own codes. estimated_change_at_a_relaxed_volume_eV comes from the pressures and the bulk modulus, and isn't included in any value.", "lab_check": "This missed its check. In 14 cases in glasses of metals alone, changes between guests in the main method's mean activation over the host's own atom were set against those in measured activation energies of diffusion (Hahn et al., 1987; Dörner and Mehrer, 1991; Sharma et al., 1994; Faupel et al., 2003). They were off by a mean of 0.28 eV, or 99% of their measured size, and 3 of the 6 over 0.3 eV had the right sign. No barrier, binding, substitution energy or vacancy's energy was checked by itself.", "known_errors": "Sites differ, and one guest's barriers in one host scatter by a median 60% of their mean. A missed path leaves a barrier too high. Twice as many bowed paths from another seed moved 48 barriers by a mean of 0.000 eV (0.0% of their mean size). Going from the one k-point to the mesh moved 1309 barriers of voids and vacancies by a mean of 0.05 eV (5% of their mean size), and a 3×3×3 mesh then moved 16 voids' barriers by a mean of 0.02 eV (1% of their mean size). VASP's r²SCAN, on the same structures, differed from 23 barriers by a mean of 0.005 eV (0.5% of their mean size). The test of a top's order left 13 voids' barriers unchanged, 12 of them in metallic glasses. Three more, in trial cells of nitrides, gave no comparison, as the repeat found a lower start. No larger cell was tried.", "the_host": {"cells": "3 periodic cells with no surface, chosen from four or five for a low energy and no strong Bragg peak, though so small a cell can be partly ordered or demixed. Learned potentials quenched them from the melt (NEP89, under 1 GPa, at about 2 and 8 K/ps). The learned PET-MAD-S 1.6 annealed each briefly and kept whichever of 450 or more local disturbances, swaps of unlike atoms among them, lowered it, and r²SCAN relaxed it to about zero stress. Such a glass can still settle further, and a deposited film can be more porous, less pure or crystalline.", "atoms_in_a_cell": {"Ni": 50, "Ta": 50}, "in_r²SCAN_without_spin": {"density_g_cm3": 13.91, "one_cell's_rough_bulk_modulus_GPa": 230, "states_at_the_Fermi_level_per_eV_and_atom": 0.83, "mean_Bader_charges_e": {"Ni": -0.81, "Ta": 0.81}}}, "over_the_hops": {"on_Ni_sites": {"substitution_energy_eV": {"count": 2, "mean": {"r²SCAN": 2.56, "PBEsol": 2.42, "RPBE": 2.54}, "r²SCAN's_range": [2.36, 2.76], "r²SCAN's_standard_error": 0.2, "methods'_agreement_beyond_0.05_eV": {"on_each_member's_sign": {"agree": 2, "disagree": 0}, "on_each_pair's_order": {"agree": 1, "disagree": 0}}}, "binding_to_the_vacancy_eV": {"count": 2, "mean": {"r²SCAN": 0.67, "PBEsol": 0.69, "RPBE": 0.66}, "r²SCAN's_range": [0.47, 0.88], "r²SCAN's_standard_error": 0.2, "methods'_agreement_beyond_0.05_eV": {"on_each_member's_sign": {"agree": 2, "disagree": 0}, "on_each_pair's_order": {"agree": 1, "disagree": 0}}}, "barrier_eV": {"count": 1, "mean": {"r²SCAN": 2.48, "PBEsol": 2.56, "RPBE": 2.22}, "methods'_agreement_beyond_0.05_eV": {"on_each_member's_sign": {"agree": 1, "disagree": 0}}}, "activation_over_the_host's_own_atom_eV": {"count": 1, "mean": {"r²SCAN": -0.11, "PBEsol": -0.01, "RPBE": -0.1}, "methods'_agreement_beyond_0.05_eV": {"on_each_member's_sign": {"agree": 0, "disagree": 0, "too_close_to_tell": 1}}}}, "on_Ta_sites": {"substitution_energy_eV": {"count": 2, "mean": {"r²SCAN": 1.56, "PBEsol": 1.35, "RPBE": 1.56}, "r²SCAN's_range": [1.53, 1.58], "r²SCAN's_standard_error": 0.02, "methods'_agreement_beyond_0.05_eV": {"on_each_member's_sign": {"agree": 2, "disagree": 0}, "on_each_pair's_order": {"agree": 0, "disagree": 0, "too_close_to_tell": 1}}}, "binding_to_the_vacancy_eV": {"count": 2, "mean": {"r²SCAN": 1.01, "PBEsol": 1.01, "RPBE": 1.0}, "r²SCAN's_range": [0.84, 1.17], "r²SCAN's_standard_error": 0.16, "methods'_agreement_beyond_0.05_eV": {"on_each_member's_sign": {"agree": 2, "disagree": 0}, "on_each_pair's_order": {"agree": 1, "disagree": 0}}}, "barrier_eV": {"count": 2, "mean": {"r²SCAN": 0.21, "PBEsol": 0.16, "RPBE": 0.14}, "r²SCAN's_range": [0.14, 0.28], "r²SCAN's_standard_error": 0.07, "methods'_agreement_beyond_0.05_eV": {"on_each_member's_sign": {"agree": 2, "disagree": 0}, "on_each_pair's_order": {"agree": 1, "disagree": 0}}}, "activation_over_the_host's_own_atom_eV": {"count": 2, "mean": {"r²SCAN": -1.0, "PBEsol": -0.99, "RPBE": -1.07}, "r²SCAN's_range": [-1.14, -0.86], "r²SCAN's_standard_error": 0.14, "methods'_agreement_beyond_0.05_eV": {"on_each_member's_sign": {"agree": 2, "disagree": 0}, "on_each_pair's_order": {"agree": 1, "disagree": 0}}}}}, "hops": [{"hop": 1, "cell": 1, "between_sites_of": "Ni", "no_barrier": "From both sites the guest relaxed to within 1 Å of one place, so it makes no hop between them.", "substitution_energy_eV": {"r²SCAN": 2.76, "PBEsol": 2.64, "RPBE": 2.76}, "binding_to_the_vacancy_eV": {"r²SCAN": 0.88, "PBEsol": 0.93, "RPBE": 0.88}, "barrier_of_the_host's_own_atom_eV": {"r²SCAN": 0.93, "PBEsol": 0.86, "RPBE": 0.83}, "vacancy's_formation_energy_with_no_guest_eV": {"r²SCAN": 1.58, "PBEsol": 1.68, "RPBE": 1.55}, "in_r²SCAN": {"with_no_vacancy": {"distance_from_the_site_Å": 0.1, "neighbours": {"Ni": {"count": 2, "shortest_Å": 2.45, "mean_Å": 2.51}, "Ta": {"count": 9, "shortest_Å": 2.75, "mean_Å": 2.95}}, "charge_e": -0.75, "volume_Å³": 21.6, "moment_μB": 0.0}, "at_the_start": {"neighbours": {"Ni": {"count": 1, "shortest_Å": 3.03, "mean_Å": 3.03}, "Ta": {"count": 9, "shortest_Å": 2.77, "mean_Å": 3.0}}, "charge_e": -0.74, "volume_Å³": 24.3, "moment_μB": 0.0, "atoms_near": "Ta 0.21 -2.52 1.13; Ta -2.01 -0.31 1.89; Ta 0.52 0.79 -2.63; Ta -1.81 2.17 0.34; Ta 2.74 0.87 -0.51; Ta 1.76 -1.78 -1.62; Ni -0.21 1.50 2.62; Ta 1.22 2.74 0.63; Ta 2.13 0.22 2.43; Ni -1.75 2.00 -2.35; Ta -3.11 -0.38 -1.69"}}}, {"hop": 2, "cell": 1, "between_sites_of": "Ni", "doubts": ["Some of these results are doubtful; see the notes after them."], "barrier_eV": {"r²SCAN": 2.48, "PBEsol": 2.56, "RPBE": 2.22}, "end_over_start_eV": {"r²SCAN": 2.45, "PBEsol": 2.58, "RPBE": 2.24}, "substitution_energy_eV": {"r²SCAN": 2.36, "PBEsol": 2.2, "RPBE": 2.32}, "binding_to_the_vacancy_eV": {"r²SCAN": 0.47, "PBEsol": 0.44, "RPBE": 0.44}, "activation_over_the_host's_own_atom_eV": {"r²SCAN": -0.11, "PBEsol": -0.01, "RPBE": -0.1}, "barrier_of_the_host's_own_atom_eV": {"r²SCAN": 2.12, "PBEsol": 2.13, "RPBE": 1.87}, "vacancy's_formation_energy_with_no_guest_eV": {"r²SCAN": 0.81, "PBEsol": 0.81, "RPBE": 0.8}, "log10_of_the_hop's_rate_per_s": {"100 °C": {"r²SCAN": -20.6, "PBEsol": -21.7, "RPBE": -17.1, "spread": 4.6}, "400 °C": {"r²SCAN": -5.4, "PBEsol": -6.0, "RPBE": -3.5, "spread": 2.5}}, "in_r²SCAN": {"with_no_vacancy": {"distance_from_the_site_Å": 0.6, "neighbours": {"Ni": {"count": 6, "shortest_Å": 2.49, "mean_Å": 2.65}, "Ta": {"count": 7, "shortest_Å": 2.84, "mean_Å": 3.1}}, "charge_e": -0.24, "volume_Å³": 20.2, "moment_μB": 0.0}, "at_the_start": {"neighbours": {"Ni": {"count": 5, "shortest_Å": 2.53, "mean_Å": 2.66}, "Ta": {"count": 7, "shortest_Å": 2.82, "mean_Å": 3.03}}, "charge_e": -0.45, "volume_Å³": 21.5, "moment_μB": 0.0, "atoms_near": "Ni 1.18 -1.73 -1.43; Ni -1.56 1.85 -0.84; Ni -2.40 0.19 0.90; Ni 2.68 0.33 -0.62; Ta -0.63 1.56 2.27; Ni -1.46 0.06 -2.45; Ta 1.73 -1.87 1.32; Ta 1.11 1.08 -2.43; Ta -1.35 -2.58 -0.92; Ta -1.13 -1.95 2.09; Ta 2.19 1.51 1.75; Ta 0.80 3.21 -0.06"}, "at_the_top": {"neighbours": {"Ni": {"count": 2, "shortest_Å": 2.53, "mean_Å": 2.84}, "Ta": {"count": 8, "shortest_Å": 2.68, "mean_Å": 3.03}}, "charge_e": -0.49, "volume_Å³": 23.0, "moment_μB": 0.0, "atoms_near": "Ni -2.21 -0.33 -1.18; Ta -1.24 2.37 -0.23; Ta 1.68 -2.10 -0.31; Ta 2.34 1.52 0.33; Ta -1.25 -2.47 0.60; Ta -0.33 -0.77 2.99; Ni 2.39 0.38 -2.01; Ta -2.84 -0.53 1.58; Ni 0.99 -1.46 -2.89; Ta 0.61 1.91 2.73; Ta 2.49 -0.64 2.24; Ni -1.69 1.70 -2.61; Ni 0.87 -2.84 1.97"}, "moving_most_across_the_top": "the guest", "at_the_end": {"neighbours": {"Ni": {"count": 1, "shortest_Å": 2.59, "mean_Å": 2.59}, "Ta": {"count": 8, "shortest_Å": 2.67, "mean_Å": 2.93}}, "charge_e": -0.62, "volume_Å³": 23.1, "moment_μB": 0.0}, "jump_Å": 1.92, "neighbours_left_behind": 7, "other_atoms_that_moved_over_1_Å": ["Ta 1.3"], "band": [[0.0, 0.0], [0.1, 0.08], [0.2, 0.34], [0.4, 0.72], [0.5, 1.22], [0.8, 1.84], [1.3, 2.36], [1.6, 2.42], [1.9, 2.41]], "moved_with_spin": false, "rise_in_the_cell's_pressure_from_start_to_top_GPa": 1.4, "estimated_change_at_a_relaxed_volume_eV": {"barrier": -0.07}}, "notes_on_the_results": {"doubts": ["The end lies under 0.05 eV below the top, on the band or in the single points, so the guest may fall straight back."]}}, {"hop": 3, "cell": 2, "between_sites_of": "Ta", "doubts": ["Some of these results are doubtful; see the notes after them."], "barrier_eV": {"r²SCAN": 0.28, "PBEsol": 0.25, "RPBE": 0.23}, "end_over_start_eV": {"r²SCAN": 0.27, "PBEsol": 0.26, "RPBE": 0.24}, "substitution_energy_eV": {"r²SCAN": 1.58, "PBEsol": 1.38, "RPBE": 1.6}, "binding_to_the_vacancy_eV": {"r²SCAN": 1.17, "PBEsol": 1.19, "RPBE": 1.15}, "activation_over_the_host's_own_atom_eV": {"r²SCAN": -1.14, "PBEsol": -1.11, "RPBE": -1.17}, "barrier_of_the_host's_own_atom_eV": {"r²SCAN": 0.25, "PBEsol": 0.17, "RPBE": 0.26}, "vacancy's_formation_energy_with_no_guest_eV": {"r²SCAN": 1.51, "PBEsol": 1.63, "RPBE": 1.46}, "log10_of_the_hop's_rate_per_s": {"100 °C": {"r²SCAN": 9.0, "PBEsol": 9.5, "RPBE": 9.7, "spread": 0.7}, "400 °C": {"r²SCAN": 11.0, "PBEsol": 11.2, "RPBE": 11.4, "spread": 0.4}}, "in_r²SCAN": {"with_no_vacancy": {"distance_from_the_site_Å": 0.1, "neighbours": {"Ni": {"count": 4, "shortest_Å": 2.5, "mean_Å": 2.78}, "Ta": {"count": 10, "shortest_Å": 2.74, "mean_Å": 3.09}}, "charge_e": -0.5, "volume_Å³": 21.3, "moment_μB": 0.0}, "at_the_start": {"neighbours": {"Ni": {"count": 3, "shortest_Å": 2.58, "mean_Å": 2.66}, "Ta": {"count": 8, "shortest_Å": 2.85, "mean_Å": 3.11}}, "charge_e": -0.33, "volume_Å³": 23.4, "moment_μB": 0.0, "atoms_near": "Ni -1.31 -2.19 0.38; Ni -2.10 1.40 -0.71; Ni 2.07 1.85 0.03; Ta -0.23 2.83 0.28; Ta 0.98 -2.17 -1.69; Ta 2.88 -0.59 0.07; Ta 1.11 -2.25 1.82; Ta -1.88 -1.36 -2.13; Ta -1.47 -0.63 2.76; Ta 1.21 0.39 2.99; Ni -2.51 1.52 1.64; Ta -3.40 -0.66 0.18"}, "at_the_top": {"neighbours": {"Ni": {"count": 6, "shortest_Å": 2.61, "mean_Å": 2.87}, "Ta": {"count": 6, "shortest_Å": 2.8, "mean_Å": 3.1}}, "charge_e": -0.12, "volume_Å³": 22.5, "moment_μB": 0.0, "atoms_near": "Ni -2.34 1.12 0.32; Ni 1.86 1.52 1.06; Ta 0.79 -2.58 -0.73; Ta -0.45 2.49 1.35; Ni 1.86 -0.43 -2.21; Ni -1.86 0.47 -2.22; Ta -2.15 -1.73 -1.17; Ta 2.68 -0.92 1.11; Ni -1.41 -2.37 1.31; Ni -1.20 2.60 -1.16; Ni -0.20 -1.18 -3.02; Ta 0.30 1.58 -3.04; Ni 3.24 0.77 -0.89; Ta 1.58 2.91 -1.02"}, "moving_most_across_the_top": "the guest", "at_the_end": {"neighbours": {"Ni": {"count": 6, "shortest_Å": 2.62, "mean_Å": 2.84}, "Ta": {"count": 6, "shortest_Å": 2.81, "mean_Å": 3.06}}, "charge_e": -0.12, "volume_Å³": 22.3, "moment_μB": 0.0}, "jump_Å": 1.23, "neighbours_left_behind": 5, "other_atoms_that_moved_over_1_Å": [], "band": [[0.0, 0.0], [0.1, 0.02], [0.4, 0.11], [0.6, 0.19], [0.9, 0.25], [1.1, 0.26], [1.2, 0.26]], "moved_with_spin": false, "rise_in_the_cell's_pressure_from_start_to_top_GPa": -0.03, "estimated_change_at_a_relaxed_volume_eV": {"barrier": 0.0}}, "notes_on_the_results": {"doubts": ["The end lies under 0.05 eV below the top, on the band or in the single points, so the guest may fall straight back."]}}, {"hop": 4, "cell": 3, "between_sites_of": "Ta", "barrier_eV": {"r²SCAN": 0.14, "PBEsol": 0.07, "RPBE": 0.06}, "end_over_start_eV": {"r²SCAN": -0.4, "PBEsol": -0.47, "RPBE": -0.43}, "substitution_energy_eV": {"r²SCAN": 1.53, "PBEsol": 1.31, "RPBE": 1.52}, "binding_to_the_vacancy_eV": {"r²SCAN": 0.84, "PBEsol": 0.83, "RPBE": 0.85}, "activation_over_the_host's_own_atom_eV": {"r²SCAN": -0.86, "PBEsol": -0.87, "RPBE": -0.96}, "barrier_of_the_host's_own_atom_eV": {"r²SCAN": 0.15, "PBEsol": 0.1, "RPBE": 0.17}, "vacancy's_formation_energy_with_no_guest_eV": {"r²SCAN": 2.99, "PBEsol": 3.06, "RPBE": 2.75}, "log10_of_the_hop's_rate_per_s": {"100 °C": {"r²SCAN": 11.1, "PBEsol": 12.0, "RPBE": 12.1, "spread": 1.0}, "400 °C": {"r²SCAN": 12.1, "PBEsol": 12.6, "RPBE": 12.7, "spread": 0.6}}, "in_r²SCAN": {"with_no_vacancy": {"distance_from_the_site_Å": 0.1, "neighbours": {"Ni": {"count": 5, "shortest_Å": 2.52, "mean_Å": 2.73}, "Ta": {"count": 8, "shortest_Å": 2.83, "mean_Å": 3.04}}, "charge_e": -0.38, "volume_Å³": 20.7, "moment_μB": 0.0}, "at_the_start": {"neighbours": {"Ni": {"count": 5, "shortest_Å": 2.49, "mean_Å": 2.63}, "Ta": {"count": 7, "shortest_Å": 2.92, "mean_Å": 3.21}}, "charge_e": -0.03, "volume_Å³": 22.6, "moment_μB": 0.0, "atoms_near": "Ni 0.85 1.62 1.69; Ni -0.33 -2.52 -0.59; Ni -0.16 0.95 -2.47; Ni -1.86 -0.73 -1.77; Ni 0.23 2.66 -0.59; Ta 1.56 -2.02 1.42; Ta -2.23 1.95 -1.15; Ta -1.68 1.96 1.88; Ta -3.15 -0.32 0.55; Ta 0.27 -1.41 -2.89; Ta 0.15 -0.09 3.31; Ni 2.07 -2.39 -1.22; Ta -1.30 -2.57 1.83"}, "at_the_top": {"neighbours": {"Ni": {"count": 6, "shortest_Å": 2.5, "mean_Å": 2.72}, "Ta": {"count": 4, "shortest_Å": 2.87, "mean_Å": 3.23}}, "charge_e": 0.17, "volume_Å³": 22.4, "moment_μB": 0.0, "atoms_near": "Ni 0.17 1.55 1.95; Ni -0.82 0.94 -2.24; Ni -0.44 2.62 -0.30; Ni -1.00 -2.48 -0.27; Ta 0.91 -2.08 1.75; Ni -2.47 -0.71 -1.43; Ni 1.42 -2.40 -0.93; Ta -0.41 -1.46 -2.63; Ni 2.15 2.36 0.74; Ni 3.10 -1.33 0.69; Ta 2.48 0.34 2.40; Ta -2.86 1.93 -0.85"}, "moving_most_across_the_top": "the guest", "at_the_end": {"neighbours": {"Ni": {"count": 8, "shortest_Å": 2.68, "mean_Å": 2.8}, "Ta": {"count": 6, "shortest_Å": 3.08, "mean_Å": 3.24}}, "charge_e": 0.07, "volume_Å³": 21.9, "moment_μB": 0.0}, "jump_Å": 1.93, "neighbours_left_behind": 7, "other_atoms_that_moved_over_1_Å": [], "band": [[0.0, 0.0], [0.3, 0.05], [0.7, 0.1], [1.1, 0.02], [1.4, -0.13], [1.7, -0.33], [1.9, -0.41]], "moved_with_spin": false, "rise_in_the_cell's_pressure_from_start_to_top_GPa": -0.09, "estimated_change_at_a_relaxed_volume_eV": {"barrier": 0.0}}}], "run_times": ["r²SCAN relaxations and elastic bands in our DFT code, for a hop into a vacancy, 7 runs (99 atoms): 23 to 48 s each on one H100.", "searches for lower electronic states, and single points in r²SCAN, PBEsol and RPBE, in our DFT code, 6 runs (99 to 100 atoms): 58 to 183 s each on one H200.", "a search for paths on the learned potential PET-MAD-S 1.6, 4 runs (99 atoms): 67 to 473 s each on 4 vCPUs (AMD EPYC).", "searches for lower electronic states, and single points in r²SCAN, PBEsol and RPBE, in our DFT code, 9 runs (99 to 100 atoms): 58 to 217 s each on one H100.", "r²SCAN relaxations in our DFT code, of a guest on the host's site, 4 runs (100 atoms): 301 to 589 s each on 8 vCPUs (AMD EPYC 9755).", "r²SCAN relaxations and elastic bands in our DFT code, for a hop into a vacancy (99 atoms): 27 s on one H200.", "r²SCAN relaxation of an element's crystal in our DFT code, 3 runs (1 to 2 atoms): 7 to 18 s each on 8 vCPUs (AMD EPYC).", "PBEsol relaxation of an element's crystal in our DFT code, 3 runs (1 to 2 atoms): 7 to 12 s each on 8 vCPUs (AMD EPYC).", "RPBE relaxation of an element's crystal in our DFT code, 3 runs (1 to 2 atoms): 8 to 13 s each on 8 vCPUs (AMD EPYC)."]}